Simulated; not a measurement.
{"formula": "Cs5KF6", "space_group": "C2/m", "property": "orbital make-up of the electronic states", "method": {"name": "r²SCAN, with Löwdin's projections of the states", "program": "our DFT code", "known_error": "In our tests on 61 crystals, our DFT code and VASP agreed within 0.05 eV on a centre and 1 point on a share nine times in ten, but another choice of orbitals often changes a share by 10 to 60% of itself, and typically moves a centre by 0.1 eV, or by 0.3 for an early metal's d and 0.7 for a metal's p."}, "notes": ["Our DFT code projects the states on free atoms' orbitals, made orthogonal by Löwdin's method, and our own script averages over energy, so counts and shares are approximate.", "A shell's centre is the mean energy of the middle 80% of its filled states, over all its element's atoms, and its marks are the means around their 10% and 90% points. Its count includes its share of the bonds, so a formally empty shell has one too.", "What a shell has below the lowest energy that is counted, as in the 2s bands of N, O and F, is left out, so its count can be short.", "Energies are from the valence-band top, and states are counted down to −12 eV, or −17 for Cs 5p and K 3p. A shell may have gaps between its marks, so its centre is a mean and needn't be a level. Weight in a distant band can pull a mark far out, and the centre too.", "The shares of the highest filled and the lowest empty state are means over any states that are degenerate with them. Those within 0.3 eV can differ, since a flatter band nearby can outweigh that state.", "The empty d shell of Cs isn't projected on, so the other atoms' shares take in part of that weight.", "These states are calculated without spin–orbit coupling, which would split Cs 5p.", "The remaining notes are on the crystal's structure and ground state.", "The gap of a halide in r²SCAN is typically 25 to 35% too narrow, by our tests."], "caution": "Some of these results are doubtful; see the notes after them.", "values": {"filled_shells": {"Cs 5p": {"electrons_per_atom": 5.9, "centre_eV": -5.39, "lower_mark_eV": -5.9, "upper_mark_eV": -4.7}, "K 3p": {"electrons_per_atom": 6.0, "centre_eV": -10.34, "lower_mark_eV": -10.4, "upper_mark_eV": -10.3}, "F 2p": {"electrons_per_atom": 5.9, "centre_eV": -0.49, "lower_mark_eV": -0.9, "upper_mark_eV": -0.2}}, "shares_within_0.3_eV_of_the_valence_band_top_percent": {"F 2p": 92, "the rest": 8}, "shares_within_0.3_eV_of_the_conduction_band_bottom_percent": {"F 2p": 1, "the rest": 99}, "shares_of_the_highest_filled_state_percent": {"F 2p": 91, "the rest": 9}, "shares_of_the_lowest_empty_state_percent": {"the rest": 100}}, "structure": {"cell": {"a": 7.238, "b": 12.529, "c": 7.219, "beta": 109.55}, "sites": [["Cs", "2a", 0, 0, 0], ["Cs", "4g", 0, 0.3326, 0], ["Cs", "4h", 0, 0.1665, 0.5], ["K", "2d", 0, 0.5, 0.5], ["F", "4i", 0.269, 0, 0.7399], ["F", "8j", 0.2346, 0.3446, 0.7378]], "relaxed_in": "r²SCAN", "starting_structure": "a calculated one from the Alexandria database"}, "ground_state": {"method": "r²SCAN", "program": "our DFT code", "energy_above_hull_meV_per_atom": 14, "magnetic_order": "none"}, "notes_on_the_results": {"notes": ["The highest energy at which Cs 5p holds most of the states is −4.83 eV, and the next band begins 3.95 eV above that. The highest energy at which K 3p holds most of the states is −10.28 eV, and the next band begins 4.00 eV above that.", "The rest of the states lies in shells that aren't named, such as most elements' outer s, or in no orbital, as between the atoms. At the conduction-band bottom it is so large that the named shells are a poor description. Most metals' empty p shells aren't projected on, so their neighbours' counts and shares take in part of that weight."]}, "run_times": {"this_property": ["Our DFT code, r²SCAN single point with density of states (12 atoms, 100 k-points, 800-point k-mesh for the density of states): 37 s on 16 vCPUs (Intel Xeon)."]}}